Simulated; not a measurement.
{"formula": "La4Ir2Br", "space_group": "R-3m", "property": "orbital make-up of the electronic states", "method": {"name": "r²SCAN+rVV10, with Löwdin's projections of the states", "program": "our DFT code", "known_error": "In our tests on 61 crystals, our DFT code and VASP agreed within 0.05 eV on a centre and 1 point on a share nine times in ten, but another choice of orbitals often changes a share by 10 to 60% of itself, and typically moves a centre by 0.1 eV, or by 0.3 for an early metal's d and 0.7 for a metal's p."}, "notes": ["Our DFT code projects the states on free atoms' orbitals, made orthogonal by Löwdin's method, and our own script averages over energy, so counts and shares are approximate.", "A shell's centre is the mean energy of the middle 80% of its filled states, over all its element's atoms, and its marks are the means around their 10% and 90% points. Its count includes its share of the bonds, so a formally empty shell has one too.", "Energies are from the Fermi level, and states are counted down to −12 eV, or −17 for La 5d and Br 4p. A shell may have gaps between its marks, so its centre is a mean and needn't be a level. Weight in a distant band can pull a mark far out, and the centre too.", "Densities of states are of both spins, and are converged to about 5%, except beside narrow peaks and in dips. Those at the Fermi level are averaged over about 0.1 eV, so beside a steep edge they take in its tail.", "The rest of the states lies in shells that aren't named, such as most elements' outer s, or in no orbital, as between the atoms. Most metals' empty p shells aren't projected on, so their neighbours' counts and shares take in part of that weight.", "The d shell of La is wide enough to take in part of the neighbours' states, so its weight in the filled states and at the Fermi level can be too high.", "The f shell of La is empty in the free atom, so its count is mixed in from other states, and its weight in the filled states and at the Fermi level depends much on the projection.", "These states are calculated without spin–orbit coupling, which would split Br 4p and Ir 5d."], "structure": {"cell": {"a": 4.21, "c": 43.206}, "sites": [["La", "6c", 0, 0, 0.1239], ["La", "6c", 0, 0, 0.279], ["Ir", "6c", 0, 0, 0.4228], ["Br", "3a", 0, 0, 0]], "relaxed_in": "r²SCAN+rVV10", "starting_structure": "a calculated one from the Alexandria database"}, "values": {"filled_shells": {"La 5d": {"electrons_per_atom": 2.0, "centre_eV": -2.43, "lower_mark_eV": -4.4, "upper_mark_eV": -0.4}, "La 4f": {"electrons_per_atom": 0.2, "centre_eV": -2.59, "lower_mark_eV": -3.6, "upper_mark_eV": -0.5}, "Ir 5d": {"electrons_per_atom": 8.0, "centre_eV": -2.95, "lower_mark_eV": -3.7, "upper_mark_eV": -2.5}, "Br 4p": {"electrons_per_atom": 5.4, "centre_eV": -5.83, "lower_mark_eV": -6.3, "upper_mark_eV": -5.0}}, "states_at_the_fermi_level_per_eV_per_atom": 0.59, "mean_states_per_eV_per_atom_in_ranges_from_the_fermi_level": {"−1.5 to 0 eV": 0.45, "−0.3 to 0 eV": 0.43, "0 to 0.3 eV": 0.94, "0 to 1.5 eV": 1.19}, "shares_at_the_fermi_level_percent": {"La 5d": 67, "La 4f": 7, "Ir 5d": 2, "Br 4p": 1, "the rest": 22}, "states_at_the_fermi_level_per_eV_per_atom_of_its_element": {"La 5d": 0.69, "La 4f": 0.072, "Ir 5d": 0.051, "Br 4p": 0.045}}, "ground_state": {"method": "r²SCAN+rVV10", "program": "our DFT code", "energy_above_hull_meV_per_atom": 27, "magnetic_order": "none"}, "notes_on_the_results": {"notes": ["Within 1.5 eV of the Fermi level the density of states, per eV and atom and averaged over about 0.1 eV, is highest (1.78) at +0.60 eV. Within 1.5 eV of the Fermi level it is lowest (0.33) at −0.55 eV."]}, "run_times": {"this_property": ["Our DFT code, r²SCAN+rVV10 single point with density of states (7 atoms, 10×10×10 k-mesh, 18×18×18 k-mesh for the density of states): 55 s on 16 vCPUs (Intel Xeon)."]}}